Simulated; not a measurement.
{"material": "amorphous C₆₅Si₁₇N₁₁H₇ at 2.891 g/cm³", "nominal_atomic_percent": {"C": 65.0, "H": 7.0, "N": 11.0, "Si": 17.0}, "how_its_cells_were_made": "Learned potentials (NEPs) cooled 6 melts of about 104 atoms (starting temperature 4000 K) at 8.8 to 35 K/ps, at the stated density. Of several coolings of each, the amorphous one of lowest energy was annealed by the learned potential PET-MAD. The amorphous ones were 6 from NEP89. VASP, in r²SCAN+rVV10 without spin, then relaxed each glass's atoms at 0 K. Springs hindered gas molecules from forming while it was hot. The density is an input. So fast a quench leaves far more dangling bonds than a real film has, and the composition may really crystallise or unmix.", "caution": "Some of these results are doubtful; see the notes after them.", "cell": "Number 1 of 6. One cell's values scatter about the glass's.", "atoms_in_the_cell": {"C": 67, "H": 7, "N": 11, "Si": 18}, "structure": {"method": "A learned potential's quench, last relaxed in r²SCAN+rVV10 by our DFT code.", "cubic_cell_side_angstrom": 9.455, "positions_angstrom": {"C": [[7.55, 3.67, 6.95], [4.36, 6.66, 9.1], [4.38, 2.05, 0.54], [1.49, 7.94, 2.35], [8.51, 7.07, 2.88], [3.65, 9.16, 9.08], [0.19, 3.36, 8.08], [8.49, 7.43, 4.4], [8.78, 6.6, 9.17], [3.37, 4.95, 2.26], [1.97, 5.15, 1.97], [8.25, 3.56, 8.19], [1.57, 7.3, 5.45], [2.39, 7.34, 1.27], [3.56, 7.8, 0.35], [5.74, 5.29, 6.12], [6.65, 6.7, 0.95], [7.11, 7.82, 5.05], [3.84, 4.29, 3.52], [1.62, 6.05, 0.84], [4.36, 6.08, 2.01], [5.31, 6.01, 0.73], [0.26, 2.97, 4.07], [2.02, 5.81, 8.91], [9.12, 5.63, 2.37], [2.38, 2.82, 7.2], [6.59, 9.34, 4.68], [5.51, 0.04, 1.09], [5.33, 3.86, 5.91], [5.33, 4.6, 0.18], [1.91, 6.16, 6.54], [0.98, 3.05, 9.19], [8.12, 4.5, 2.35], [2.71, 3.8, 4.49], [7.07, 5.64, 6.12], [7.36, 6.84, 9.14], [4.14, 0.59, 0.79], [0.4, 3.14, 1.01], [5.72, 2.38, 0.86], [1.19, 4.26, 4.18], [8.81, 7.44, 6.79], [6.28, 2.99, 6.72], [5.18, 7.1, 7.85], [3.58, 2.96, 9.32], [0.02, 7.35, 5.39], [7.37, 7.08, 6.56], [7.69, 3.65, 0.08], [6.65, 7.07, 7.95], [6.44, 1.21, 1.4], [6.26, 3.59, 0.43], [3.41, 5.51, 8.55], [2.32, 2.5, 8.7], [9.43, 6.74, 7.98], [8.55, 3.69, 1.14], [7.11, 6.95, 2.22], [0.93, 3.21, 6.82], [3.37, 5.64, 6.96], [8.1, 4.57, 5.82], [3.93, 5.79, 3.48], [4.7, 6.3, 6.58], [3.76, 8.45, 3.14], [3.81, 7.47, 1.85], [0.07, 7.7, 1.89], [0.99, 5.09, 2.92], [4.07, 4.27, 9.15], [0.12, 6.39, 1.02], [1.32, 6.33, 7.89]], "H": [[2.64, 1.89, 6.71], [5.83, 2.72, 7.67], [6.34, 7.19, 4.63], [7.12, 4.83, 2.13], [6.35, 6.69, 2.96], [5.6, 8.68, 1.77], [4.54, 6.99, 5.75]], "N": [[1.71, 0.9, 5.13], [8.43, 0.05, 9.07], [3.9, 9.04, 6.06], [6.84, 2.56, 3.88], [1.31, 9.32, 7.5], [4.41, 1.59, 4.34], [1.33, 0.44, 0.79], [8.56, 0.99, 6.34], [8.86, 0.85, 2.55], [2.27, 1.7, 2.67], [6.16, 0.41, 7.62]], "Si": [[3.47, 3.96, 6.25], [9.25, 9.35, 1.14], [2.51, 7.2, 3.79], [2.75, 1.95, 4.22], [0.38, 1.89, 5.59], [2.17, 9.0, 6.04], [6.86, 1.12, 6.17], [9.06, 9.22, 7.47], [2.61, 0.16, 2.05], [4.72, 8.92, 7.58], [5.23, 3.08, 4.19], [4.73, 9.33, 4.46], [0.64, 2.08, 2.49], [2.09, 0.62, 8.8], [8.08, 3.72, 4.05], [7.23, 1.05, 3.08], [6.77, 0.31, 9.24], [0.62, 4.82, 5.88]]}}, "density": {"method": "It's an input.", "g_per_cm3": 2.89}, "pressure": {"method": "The static pressure at that density, in r²SCAN+rVV10 by our DFT code.", "known_error": "It was within 1.5 GPa of VASP's in 19 films. It depends on the quench, and isn't a prediction of a deposited film's stress.", "gpa": 3.9}, "thermal_conductivity": {"method": "Calculated by the harmonic theory of Allen and Feldman, in r²SCAN+rVV10 without spin, by our plane-wave PAW DFT code. That relaxed the cell's atoms again at its volume, to 0.003 eV/Å, and found its force constants by perturbation theory, at 500 eV and the k-point (¼, ¼, ¼). They were interpolated to 4×4×4 wavevectors, with the long-ranged forces of the Born charges. A mode's diffusivity sums its couplings to the others by the heat flux, and we gave that sum's delta function a Gaussian's standard deviation of 2.5 meV, which is four spacings of the lower half of the modes. The modes have Bose–Einstein statistics, and the structure is frozen at every temperature. Anharmonicity, the long free paths of sound waves, any electrons' heat and a film's interfaces are left out.", "known_error": "It failed its check, and can read far too low. For 17 films of silicon nitride, silicon and carbon at room temperature, it gave a median 0.7 of the measured value, and 0.4 to 1.0 for eight in ten. It told them apart no better than one constant does. Hydrogenated silicon came out at a third of the measured value, and a bulk diamond-like carbon at under a tenth. Three carbon films read 0.8 to 1.5 at room temperature, and 0.4 to 0.9 at 100 K.", "cautions": ["Some of these results are doubtful; see the notes after them."], "at_300_k_w_per_m_k": 1.54, "along_x_y_and_z_at_300_k_w_per_m_k": [1.97, 1.13, 1.51], "by_temperature_w_per_m_k": {"100 K": 0.463, "150 K": 0.809, "200 K": 1.11, "250 K": 1.35, "300 K": 1.54, "400 K": 1.8, "500 K": 1.97, "600 K": 2.07}, "notes_on_the_results": {"cautions": ["In this cell, halving or doubling the Gaussian changes the value at 300 K by 11%.", "In this cell, halving or doubling the Gaussian changes the value at 100 K by 32%."]}}, "dielectric_response": {"method": "Perturbation theory in r²SCAN+rVV10 by our DFT code, on a shifted 2×2×2 mesh, with the ions' part from the harmonic modes at Γ. One soft mode can dominate that part in a cell.", "known_error": "These weren't checked against measurements, and defect levels in a quenched cell's gap can inflate them. In 16 cells the electronic constant was a median 7% above that of a method in VASP, and the static one 11%.", "electronic_dielectric_constant": 7.53, "static_dielectric_constant": 10.0, "mean_born_charges_e": {"C": -0.4, "H": 0.09, "N": -2.8, "Si": 3.16}}, "notes_on_the_results": {"caution": ["Some or all of this glass's cells have partly unmixed, into domains about as wide as a cell. So the values can depend on the cell's size, and needn't be a uniform glass's."]}, "run_times": ["r²SCAN+rVV10 relaxation, perturbation theory with a field and Allen–Feldman sums in our DFT code (103 atoms): 445 s on 16 vCPUs (AMD EPYC)."]}